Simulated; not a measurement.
{"material": "amorphous ZrO₂", "defect": "interstitial Cu", "method": "These results are calculated by density functional theory, in the hybrid HSE06 unless a key names another functional. The film is modelled by 6 periodic cells, with no surface, which were chosen from 12 for a low energy and a wide gap. First the learned potential PET-MAD-S 1.6 quenched them from the melt at about 70 K/ps, with springs to keep hot anions from pairing. r²SCAN then aged each by keeping whichever of over 100 local disturbances lowered it, and r²SCAN+rVV10 relaxed it to zero stress. Plain r²SCAN then relaxed its atoms once more. Each site is a random hollow of a cell. The film only relaxes about the defect, and isn't melted or annealed with it, so an impurity that was there during growth may be bonded otherwise. The search can move the defect by a bond or more, and to another place at each charge. Our plane-wave PAW DFT code relaxed each charge at fixed volume and spin, first in r²SCAN (500 eV) from distorted starts and from the neighbouring charges' structures, and then in HSE06 (450 eV) from the best of those, at Γ. Spin–orbit coupling and zero-point motion are left out. Charged cells have Kumagai and Oba's correction, and vertical levels that of Gake et al., both in our own code, with the film's dielectric constants from perturbation theory in r²SCAN, at Γ in one to three of its cells.", "known_error": "In our tests, mostly on vacancies, H and main-group guests in oxides and nitrides, a site's thermodynamic level in HSE06 moved by 0.05 eV in VASP at the same structures (root mean square), by 0.2 in a cell four times as large, and by 0.2 with 60% more starts, which moved a mean of six sites by 0.1. Most hardly moved, and a few by 1 eV or more. Those starts moved HSE06's vertical levels by 0.4 eV, and formation energies in both HSE06 and r²SCAN by 0.2, apart from two sites in Si₃N₄. Where we compared them, HSE06's gaps of such cells lay from about 1.5 eV under measured ones (SiO₂ and AlN) to about 1 over (Nb₂O₅), so whether a level near an edge is in a real film's gap isn't settled.", "check_against_measurements": "In HSE06, eleven vertical levels in amorphous oxides were 0.9 eV from measured absorption, photoemission and detrapping energies (root mean square), which misses our bar of 0.6, though an absorption also has the attraction that these leave out. The error in a change was 1.2 eV, against 2.1 for predicting none. HSE06's thermodynamic levels in two silicate glasses failed against redox potentials in melts: under 80% of pairs were in order, and changes were worse than predicting none. A melt compensates each charge and these cells don't, and the errors follow the defect's charge, by about 1 eV for each unit.", "definitions": "A level is the Fermi level at which two relaxed charges are equal in energy, whatever barrier lies between them. A vertical level keeps the atoms of its first charge, and has no attraction between electron and hole. Each method's edges are its own highest filled and lowest empty levels of the same cell with nothing added. They can be tail states, and they and the film's own traps can lie on the miscoordinated atoms that a fast quench leaves. U is the level at which a charge gains an electron less that at which it loses one. It is given only at sites where every carrier is on or beside the defect, and the spin on the Cu changes in both steps with no bond between anions made or broken, so its mean needn't be the difference of the mean levels. A carrier counts as spread if under about half of it lies in a sphere of 15 atoms' volume. So small a cell can't hold a shallow, hydrogen-like state. A state with no unpaired electron is spin-restricted. Each method has its own state of each charge, which is the lowest that it found, except that one with a spread carrier has to be 0.7 eV lower to count, and one with a carrier trapped elsewhere 0.5 eV. Charges that weren't tried can be lower, as the film itself can trap further carriers. A bond is any contact within 0.45 Å of the covalent radii's sum that no third atom bridges at over 80°. Formation energies have the Fermi level at the method's own valence edge, and exchange atoms with fcc Cu. They leave out what the glass itself gained, where undoing the defect shows a gain. If the Cu held all the change, its formal valence would be the charge. An atom's spin or share is that in its Voronoi cell.", "charges_tried": ["+3", "+2", "+1", "0", "−1"], "site": "4 of 6", "place_angstrom": [6.92, 3.95, 3.07], "the_host_cells_atoms_by_number_of_bonds_in_r2scan": {"O": {"2": 1, "3": 39, "4": 31, "5": 1}, "Zr": {"5": 1, "6": 10, "7": 18, "8": 6, "9": 1}}, "structure_before_relaxing_made_from_the_r2scan_host": {"lattice_angstrom": [[11.041, -0.107, 0.122], [-0.105, 10.782, 0.028], [0.122, 0.026, 10.953]], "positions_angstrom": {"O1": [5.51, 8.08, 8.32], "O2": [8.86, 9.59, 6.84], "O3": [7.61, 2.28, 3.08], "O4": [1.16, 2.98, 8.62], "O5": [11.15, 0.5, 3.02], "O6": [10.38, 8.75, 3.16], "O7": [1.52, 3.02, 2.98], "O8": [6.47, 6.99, 5.69], "O9": [3.62, 4.67, 4.07], "O10": [1.68, 5.75, 6.64], "O11": [10.13, 2.62, 3.97], "O12": [0.01, 10.02, 5.31], "O13": [8.97, 2.96, 6.81], "O14": [3.44, 6.19, 1.74], "O15": [5.95, 10.81, 1.0], "O16": [10.96, 1.45, 0.61], "O17": [1.36, 7.7, 2.43], "O18": [6.65, 10.37, 7.87], "O19": [3.98, 9.47, 10.57], "O20": [6.3, 4.5, 7.44], "O21": [0.98, 7.93, 10.6], "O22": [0.72, 5.46, 1.34], "O23": [4.55, 5.43, 10.55], "O24": [4.47, 9.23, 6.11], "O25": [5.47, 8.26, 1.84], "O26": [9.02, 11.32, 9.09], "O27": [6.74, 1.75, 6.03], "O28": [7.2, 5.17, 1.77], "O29": [3.93, 6.95, 5.13], "O30": [5.68, 6.32, 3.46], "O31": [2.52, 0.99, 10.52], "O32": [7.64, -1.32, 10.39], "O33": [5.76, 2.84, 0.75], "O34": [9.82, 8.29, 8.94], "O35": [1.56, 7.88, 5.03], "O36": [2.75, 9.08, 8.3], "O37": [1.91, 10.08, 1.52], "O38": [4.08, 3.5, 6.29], "O39": [7.22, 4.72, 9.86], "O40": [0.88, 5.55, 4.19], "O41": [8.94, 8.22, 0.98], "O42": [7.56, 8.13, 3.37], "O43": [6.88, 9.59, 5.28], "O44": [6.84, 4.45, 4.73], "O45": [9.06, 0.79, 5.12], "O46": [0.67, 7.89, 7.31], "O47": [8.34, 10.53, 2.71], "O48": [5.5, -0.41, 3.36], "O49": [9.83, 6.15, 10.54], "O50": [5.21, 0.97, 9.47], "O51": [3.99, 3.34, 8.91], "O52": [4.86, 1.91, 4.15], "O53": [9.47, 3.35, 9.7], "O54": [9.57, 6.08, 2.7], "O55": [1.84, 5.56, 9.3], "O56": [7.26, 2.23, 8.6], "O57": [9.19, 7.46, 5.36], "O58": [6.47, 7.07, 10.67], "O59": [8.13, 1.59, 0.54], "O60": [2.18, 0.72, 4.27], "O61": [10.13, 5.5, 7.65], "O62": [3.83, 1.21, 1.72], "O63": [4.37, 0.84, 7.04], "O64": [9.39, 4.86, 4.84], "O65": [3.43, 8.74, 3.34], "O66": [2.5, 3.34, 0.59], "O67": [1.54, 2.87, 5.88], "O68": [10.7, 0.94, 7.19], "O69": [9.55, 3.51, 1.63], "O70": [7.68, 6.7, 8.24], "O71": [0.52, 10.59, 9.18], "O72": [4.08, 5.98, 7.49], "Zr73": [10.72, 9.62, 7.65], "Zr74": [2.8, 7.58, 6.77], "Zr75": [7.3, 9.25, 1.59], "Zr76": [3.0, 2.78, 4.47], "Zr77": [8.45, 4.33, 8.25], "Zr78": [0.15, 6.69, 9.0], "Zr79": [5.44, 2.51, 7.7], "Zr80": [7.26, 0.61, 10.04], "Zr81": [8.38, 7.53, 10.12], "Zr82": [1.66, 1.44, 1.62], "Zr83": [7.89, 3.7, 0.48], "Zr84": [10.78, 4.38, 3.03], "Zr85": [10.85, 1.71, 9.5], "Zr86": [5.32, 11.05, 5.41], "Zr87": [4.04, 9.83, 1.67], "Zr88": [5.87, 1.57, 2.38], "Zr89": [5.1, 5.24, 5.52], "Zr90": [5.41, 8.26, 4.19], "Zr91": [10.85, 6.29, 5.84], "Zr92": [1.23, 9.45, 3.61], "Zr93": [1.96, 9.71, 10.28], "Zr94": [7.88, 6.15, 3.91], "Zr95": [2.4, 4.1, 7.58], "Zr96": [9.0, 9.47, 4.52], "Zr97": [2.4, 5.25, 0.23], "Zr98": [5.48, 6.19, 1.32], "Zr99": [2.59, 6.54, 3.58], "Zr100": [8.26, 3.01, 4.91], "Zr101": [0.26, 1.38, 5.06], "Zr102": [9.49, 1.45, 2.2], "Zr103": [7.15, 8.35, 7.05], "Zr104": [4.1, 2.28, 10.67], "Zr105": [10.69, 7.28, 1.55], "Zr106": [8.44, 0.9, 7.16], "Zr107": [4.62, 9.93, 8.41], "Zr108": [5.67, 6.0, 8.92], "Cu109": [6.92, 3.95, 3.07]}}, "gap_in_hse06_ev": 4.98, "gap_in_r2scan_ev": 3.82, "levels": [{"charges": "+3/+2", "above_valence_edge_in_hse06_ev": 0.59, "below_conduction_edge_in_hse06_ev": 4.39, "above_valence_edge_in_r2scan_ev": 0.25}, {"charges": "+2/+1", "above_valence_edge_in_hse06_ev": 1.91, "below_conduction_edge_in_hse06_ev": 3.07, "above_valence_edge_in_r2scan_ev": 1.13}, {"charges": "+1/0", "above_valence_edge_in_hse06_ev": 4.11, "below_conduction_edge_in_hse06_ev": 0.86, "above_valence_edge_in_r2scan_ev": 3.27}, {"charges": "0/−1", "above_valence_edge_in_hse06_ev": 3.67, "below_conduction_edge_in_hse06_ev": 1.3, "above_valence_edge_in_r2scan_ev": 2.73}, {"charges": "+1/−1", "above_valence_edge_in_hse06_ev": 3.89, "below_conduction_edge_in_hse06_ev": 1.08, "above_valence_edge_in_r2scan_ev": 3.0}], "vertical_levels": [{"from_charge": "+3", "to_charge": "+2", "above_valence_edge_in_hse06_ev": 1.78, "below_conduction_edge_in_hse06_ev": 3.19}, {"from_charge": "+2", "to_charge": "+3", "above_valence_edge_in_hse06_ev": -0.53, "below_conduction_edge_in_hse06_ev": 5.51, "notes_on_hse06": ["Here it lies within the valence band."]}, {"from_charge": "+2", "to_charge": "+1", "above_valence_edge_in_hse06_ev": 3.7, "below_conduction_edge_in_hse06_ev": 1.28}, {"from_charge": "+1", "to_charge": "+2", "above_valence_edge_in_hse06_ev": 0.45, "below_conduction_edge_in_hse06_ev": 4.53}, {"from_charge": "+1", "to_charge": "0", "above_valence_edge_in_hse06_ev": 4.93, "below_conduction_edge_in_hse06_ev": 0.05}, {"from_charge": "0", "to_charge": "+1", "above_valence_edge_in_hse06_ev": 3.02, "below_conduction_edge_in_hse06_ev": 1.96}, {"from_charge": "0", "to_charge": "−1", "above_valence_edge_in_hse06_ev": 5.05, "below_conduction_edge_in_hse06_ev": -0.07, "notes_on_hse06": ["Here it lies within the conduction band."]}, {"from_charge": "−1", "to_charge": "0", "above_valence_edge_in_hse06_ev": 2.56, "below_conduction_edge_in_hse06_ev": 2.42}], "u_by_charge_in_hse06_ev": {"+2": 1.32, "+1": 2.2, "0": -0.44}, "states_in_hse06": [{"charge": "+3", "unpaired_electrons": 0, "carriers": "on or beside the defect", "lowest_of_the_charges_tried_at_fermi_levels": "below 0.59 eV", "formation_energy_in_r2scan_ev": -2.04, "correction_included_in_hse06_ev": 1.23, "bonds_of_the_added_Cu": "O at 1.78, O at 1.79, O at 1.81, O at 1.82 Å", "other_minima": [{"uncorrected_energy_over_this_in_hse06_ev": 0.04, "unpaired_electrons": 2, "carriers": "some trapped elsewhere in the film"}], "unpaired_electrons_tried_in_either_method": [0, 2], "starts": {"HSE06": 2, "r²SCAN": 21}, "largest_force_ev_per_angstrom": 0.031, "relaxed_positions_of_atoms_that_moved_over_0.15_angstrom": {"O7": [1.91, 2.85, 2.94], "O9": [3.43, 4.51, 4.02], "O14": [3.51, 5.82, 1.91], "O21": [1.28, 7.69, 10.61], "O23": [4.41, 5.89, 10.53], "O24": [4.67, 9.22, 6.15], "O34": [10.0, 8.3, 9.02], "O55": [1.76, 5.45, 9.21], "O58": [6.62, 7.06, 10.76], "O60": [2.16, 0.64, 4.46], "O66": [2.64, 3.67, 0.61], "O70": [7.66, 6.88, 8.27], "Zr76": [3.08, 2.5, 4.73], "Zr82": [1.62, 1.28, 1.55], "Zr84": [10.63, 4.47, 2.99], "Zr86": [5.48, 11.06, 5.39], "Zr97": [2.3, 5.77, 0.08], "Cu109": [3.0, 4.12, 2.33]}}, {"charge": "+2", "unpaired_electrons": 1, "carriers": "on or beside the defect", "lowest_of_the_charges_tried_at_fermi_levels": "above 0.59 eV and below 1.91 eV", "formation_energy_in_r2scan_ev": -1.79, "correction_included_in_hse06_ev": 0.68, "bonds_of_the_added_Cu": "O at 1.89, O at 1.89, O at 1.91, O at 1.95 Å", "atoms_with_most_spin": [{"atom": "Cu109", "spin": 0.67}], "other_minima": [{"uncorrected_energy_over_this_in_hse06_ev": 0.31, "unpaired_electrons": 1}], "unpaired_electrons_tried_in_either_method": [1], "starts": {"HSE06": 2, "r²SCAN": 14}, "largest_force_ev_per_angstrom": 0.033, "relaxed_positions_of_atoms_that_moved_over_0.15_angstrom": {"O7": [1.77, 2.93, 2.95], "O14": [3.49, 6.0, 1.87], "O21": [1.24, 7.71, 10.62], "O23": [4.44, 5.82, 10.49], "O24": [4.67, 9.22, 6.15], "O34": [9.98, 8.31, 9.03], "O66": [2.65, 3.67, 0.52], "O70": [7.67, 6.87, 8.26], "Zr76": [3.04, 2.58, 4.66], "Zr97": [2.32, 5.69, 0.08], "Cu109": [3.09, 4.13, 2.29]}}, {"charge": "+1", "unpaired_electrons": 0, "carriers": "on or beside the defect", "lowest_of_the_charges_tried_at_fermi_levels": "above 1.91 eV and below 3.89 eV", "formation_energy_in_r2scan_ev": -0.66, "correction_included_in_hse06_ev": 0.26, "bonds_of_the_added_Cu": "O at 1.94, O at 1.98, O at 2.21, O at 2.26, Zr at 2.84 Å", "other_minima": [{"uncorrected_energy_over_this_in_hse06_ev": 0.31, "unpaired_electrons": 0}], "unpaired_electrons_tried_in_either_method": [0, 2], "starts": {"HSE06": 2, "r²SCAN": 17}, "largest_force_ev_per_angstrom": 0.05, "relaxed_positions_of_atoms_that_moved_over_0.15_angstrom": {"O9": [3.8, 4.6, 3.99], "O28": [6.72, 4.76, 1.63], "O30": [5.82, 6.38, 3.43], "O33": [5.86, 2.5, 0.48], "Zr83": [7.83, 3.57, 0.38], "Zr94": [7.99, 6.27, 4.16], "Cu109": [5.47, 4.23, 3.01]}}, {"charge": "0", "unpaired_electrons": 1, "carriers": "on or beside the defect", "formation_energy_in_r2scan_ev": 2.61, "bonds_of_the_added_Cu": "O at 2.12, O at 2.15, O at 2.27, O at 2.31, Zr at 2.68 Å", "atoms_with_most_spin": [{"atom": "Cu109", "spin": 0.34}, {"atom": "Zr88", "spin": 0.27, "from_the_added_atom_angstrom": 2.7, "bonds": "O at 2.01, O at 2.12, O at 2.13, O at 2.15, O at 2.23, O at 2.24, Cu at 2.68 Å"}], "other_minima": [{"uncorrected_energy_over_this_in_hse06_ev": 0.09, "unpaired_electrons": 1}], "unpaired_electrons_tried_in_either_method": [1], "starts": {"HSE06": 2, "r²SCAN": 14}, "largest_force_ev_per_angstrom": 0.025, "relaxed_positions_of_atoms_that_moved_over_0.15_angstrom": {"O28": [6.9, 4.89, 1.62], "O33": [5.96, 2.5, 0.4], "O59": [8.28, 1.5, 0.53], "Zr94": [7.96, 6.24, 4.11], "Cu109": [5.4, 4.14, 2.97]}}, {"charge": "−1", "unpaired_electrons": 0, "carriers": "on or beside the defect", "lowest_of_the_charges_tried_at_fermi_levels": "above 3.89 eV", "formation_energy_in_r2scan_ev": 5.33, "correction_included_in_hse06_ev": -0.1, "bonds_of_the_added_Cu": "O at 2.09, O at 2.29, Zr at 2.74, Zr at 2.75, Zr at 3.00 Å", "unpaired_electrons_tried_in_either_method": [0], "starts": {"HSE06": 1, "r²SCAN": 16}, "largest_force_ev_per_angstrom": 0.018, "relaxed_positions_of_atoms_that_moved_over_0.15_angstrom": {"O28": [7.17, 5.04, 1.63], "O33": [6.11, 2.49, 0.33], "O59": [8.37, 1.51, 0.51], "O66": [2.35, 3.31, 0.48], "Zr80": [7.21, 0.74, 10.14], "Zr88": [5.76, 1.72, 2.4], "Cu109": [4.18, 3.96, 2.28]}}]}